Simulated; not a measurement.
{"material": "amorphous Al₀.₈Ca₀.₂O₀.₈₅N₀.₃₇ on 4H-SiC", "family": "amorphous insulators on GaN and silicon carbide", "design": {"channel": "4H-SiC", "host": "Al", "guest": "Ca", "share": 0.2, "nitrogen": 0.3}, "what": "one cell of amorphous Al₀.₈Ca₀.₂O₀.₈₅N₀.₃₇", "formula": "Al44Ca11N20O47", "method": "Quenched from the melt with the learned potential PET-MAD, which also gave the vibrations, and relaxed with its cell in r²SCAN (our DFT code). The gap with vibrations is from one snapshot, so its difference from the gap at rest is noisy. A gap is at Γ. It passes over one filled level for every 20 anions, and up to as many empty ones that are spread over fewer than ten atoms. The optical permittivity is from r²SCAN in VASP.", "check_against_measurements": {"summary": "Barriers for holes were compared with 18 photoemission values from three groups, mostly of simple oxides on GaN. A change of insulator within one group's values was 0.63 eV off, against 1.03 eV for predicting no change, but among the metal oxides alone it was hardly better than predicting no change. Barriers for electrons failed the same check (1.6 eV off, no better than no change), and oxynitrides, the interface's own dipole and the other properties are unchecked.", "properties": {"barrier for holes": {"bar": "missed, with an error in a change of 0.63 eV, where 0.5 was allowed and predicting no change gives 1.03", "least_change_taken_as_resolved": "0.65 eV"}}, "failed": {"barrier for electrons": "an error in a change of 1.63 eV, against a bar of 0.50 and 1.60 for predicting no change"}}, "known_limit": "Against 12 measured cases on GaN and SiC, ten of this method's conduction edges were within about 0.8 eV, as often high as low. MgO's was about 3 eV too low, and that of an oxide of Al and Ti 1.5 eV too high. So a change in the barrier for electrons between insulators was no better than predicting none.", "caveats": ["By our own rule, a cell is partly crystallised if its cations' strongest Bragg peak is over half a perfect crystal's. Glassy ones have 0.15 to 0.4 of it, and some lie between.", "The hybrid's gaps of these glasses can miss those of real films by about 2 eV either way. Silica's is 9.9 eV against a measured 8.9 (Afanas'ev and Stesmans, 2000), and MgO's barriers on GaN are 2.3 eV for holes and 0.1 for electrons, against a measured 1.2 and 2.8 (Supardan and colleagues, 2019)."], "quench_ps": 14.1, "partly_crystallised": false, "gap_ev": {"r2scan": 3.439, "hse06": 4.26, "dielectric_dependent_pbe0": 5.502, "dielectric_dependent_pbe0_with_vibrations": 5.194}, "cations": {"Al": {"anions_around": 4.114, "median_bond_angstrom": 1.833}, "Ca": {"anions_around": 6.545, "median_bond_angstrom": 2.476}}, "largest_force_left_ev_angstrom": 0.051, "structure_from_learned_potential": {"lattice_angstrom": [[11.481, 0.0, 0.0], [0.0, 11.481, 0.0], [0.0, 0.0, 11.481]], "sites_fractional": [["Ca", 0.9799, 0.1953, 0.3822], ["O", 0.6723, 0.1367, 0.4729], ["N", 0.5433, 0.1899, 0.0844], ["O", 0.1669, 0.5884, 0.8881], ["N", 0.5375, 0.3962, 0.9138], ["O", 0.5218, 0.0924, 0.6856], ["O", 0.3927, 0.9364, 0.7277], ["Al", 0.946, 0.8737, 0.7614], ["N", 0.8959, 0.9429, 0.1282], ["Ca", 0.7865, 0.9301, 0.5462], ["O", 0.0481, 0.4701, 0.4159], ["N", 0.3389, 0.8274, 0.977], ["N", 0.7008, 0.5601, 0.0386], ["N", 0.3164, 0.1861, 0.6245], ["Al", 0.5709, 0.7401, 0.5197], ["O", 0.5484, 0.7038, 0.374], ["Al", 0.6025, 0.2667, 0.2068], ["Al", 0.3969, 0.185, 0.1712], ["Ca", 0.7216, 0.3788, 0.8169], ["Al", 0.9685, 0.8774, 0.9955], ["O", 0.4089, 0.6062, 0.8164], ["Al", 0.254, 0.6405, 0.7775], ["Al", 0.0485, 0.9672, 0.5828], ["Al", 0.8407, 0.8707, 0.2568], ["Al", 0.8791, 0.2802, 0.1537], ["Ca", 0.7763, 0.082, 0.9973], ["Al", 0.402, 0.4807, 0.9053], ["Ca", 0.463, 0.126, 0.4791], ["N", 0.0125, 0.1908, 0.1696], ["Al", 0.0455, 0.4934, 0.2646], ["Al", 0.7278, 0.8623, 0.8375], ["Al", 0.1246, 0.2756, 0.0881], ["Ca", 0.0485, 0.6835, 0.4953], ["O", 0.5326, 0.7515, 0.0795], ["Al", 0.7959, 0.6427, 0.6511], ["Ca", 0.4976, 0.4557, 0.3581], ["Al", 0.2879, 0.8858, 0.833], ["N", 0.0795, 0.7642, 0.0745], ["O", 0.7524, 0.7678, 0.966], ["O", 0.8256, 0.3246, 0.016], ["Al", 0.9599, 0.1603, 0.6541], ["N", 0.9198, 0.5614, 0.9401], ["Al", 0.2192, 0.8577, 0.0991], ["N", 0.7543, 0.2346, 0.2544], ["Ca", 0.436, 0.3395, 0.6852], ["O", 0.8598, 0.9436, 0.8837], ["Al", 0.5656, 0.4756, 0.052], ["N", 0.1257, 0.2381, 0.9261], ["O", 0.8116, 0.1911, 0.6768], ["N", 0.2945, 0.281, 0.0963], ["Al", 0.6648, 0.1409, 0.7239], ["Al", 0.3859, 0.6929, 0.069], ["O", 0.2991, 0.389, 0.8438], ["Al", 0.0574, 0.7824, 0.2314], ["Al", 0.7124, 0.0912, 0.3306], ["N", 0.8993, 0.439, 0.2105], ["O", 0.9494, 0.0699, 0.5252], ["O", 0.9179, 0.556, 0.6053], ["O", 0.2316, 0.7837, 0.7375], ["Al", 0.7382, 0.2561, 0.5487], ["O", 0.115, 0.6413, 0.2844], ["O", 0.3913, 0.0279, 0.1553], ["Al", 0.209, 0.999, 0.3722], ["Al", 0.5474, 0.9344, 0.7002], ["O", 0.2299, 0.5589, 0.6524], ["O", 0.4748, 0.2364, 0.3013], ["O", 0.5789, 0.4126, 0.1868], ["Ca", 0.1067, 0.414, 0.7976], ["Al", 0.7761, 0.6259, 0.899], ["Al", 0.5402, 0.0369, 0.1137], ["Ca", 0.322, 0.849, 0.5619], ["O", 0.5579, 0.8859, 0.5522], ["O", 0.1533, 0.9136, 0.4899], ["O", 0.2479, 0.0335, 0.84], ["O", 0.2934, 0.6776, 0.4522], ["Al", 0.2845, 0.2603, 0.9295], ["O", 0.1342, 0.4289, 0.1499], ["O", 0.169, 0.146, 0.4181], ["Al", 0.7932, 0.3992, 0.33], ["O", 0.6651, 0.1868, 0.8683], ["Al", 0.0474, 0.6608, 0.9491], ["O", 0.5971, 0.964, 0.9945], ["O", 0.4749, 0.6676, 0.613], ["Al", 0.367, 0.0947, 0.7435], ["O", 0.6992, 0.5145, 0.3588], ["O", 0.6285, 0.2931, 0.6508], ["O", 0.9425, 0.7804, 0.3309], ["Al", 0.9639, 0.4189, 0.5343], ["N", 0.6913, 0.5824, 0.7611], ["Al", 0.2943, 0.4395, 0.1443], ["O", 0.3147, 0.7466, 0.198], ["N", 0.1445, 0.9358, 0.2318], ["Al", 0.6833, 0.7097, 0.0906], ["N", 0.0498, 0.2934, 0.6115], ["Al", 0.538, 0.2388, 0.9363], ["O", 0.6092, 0.0114, 0.2474], ["O", 0.3576, 0.9738, 0.4051], ["N", 0.0292, 0.0349, 0.7353], ["O", 0.0779, 0.9976, 0.9972], ["N", 0.8422, 0.3395, 0.4683], ["O", 0.6993, 0.9819, 0.7274], ["O", 0.016, 0.7912, 0.8672], ["O", 0.8152, 0.7752, 0.7381], ["Al", 0.5461, 0.6591, 0.7584], ["Al", 0.2679, 0.6408, 0.3068], ["Al", 0.1841, 0.2192, 0.555], ["Al", 0.5058, 0.8482, 0.9539], ["O", 0.9693, 0.8403, 0.6087], ["Al", 0.3474, 0.5753, 0.5574], ["O", 0.7256, 0.7054, 0.515], ["N", 0.5697, 0.8104, 0.812], ["Al", 0.845, 0.4786, 0.0569], ["O", 0.7342, 0.7508, 0.2323], ["O", 0.3229, 0.5034, 0.2802], ["Ca", 0.4663, 0.8714, 0.2862], ["Al", 0.6981, 0.6625, 0.3573], ["Al", 0.1076, 0.0865, 0.8711], ["O", 0.4079, 0.1859, 0.8686], ["N", 0.3959, 0.5356, 0.0551], ["Al", 0.0321, 0.031, 0.1473], ["O", 0.8044, 0.9748, 0.3596], ["O", 0.4163, 0.4474, 0.5288]]}, "structure_after_r2scan": {"lattice_angstrom": [[11.471, -0.002, -0.082], [-0.002, 11.328, -0.082], [-0.082, -0.082, 11.54]], "sites_fractional": [["Ca", 0.9712, 0.1848, 0.3836], ["O", 0.6738, 0.1352, 0.4738], ["N", 0.5474, 0.1907, 0.0834], ["O", 0.1644, 0.5888, 0.8816], ["N", 0.5346, 0.3988, 0.9116], ["O", 0.52, 0.0939, 0.6853], ["O", 0.3932, 0.9355, 0.7292], ["Al", 0.9446, 0.8748, 0.7617], ["N", 0.8938, 0.9478, 0.1258], ["Ca", 0.7857, 0.9318, 0.5444], ["O", 0.0473, 0.4706, 0.4182], ["N", 0.3335, 0.8298, 0.9759], ["N", 0.702, 0.5608, 0.0368], ["N", 0.314, 0.1864, 0.6248], ["Al", 0.5712, 0.7388, 0.5186], ["O", 0.5495, 0.7039, 0.3724], ["Al", 0.6061, 0.2717, 0.2052], ["Al", 0.4014, 0.186, 0.1697], ["Ca", 0.7215, 0.3805, 0.817], ["Al", 0.9583, 0.8716, 0.9967], ["O", 0.4063, 0.6036, 0.8114], ["Al", 0.2509, 0.6382, 0.7717], ["Al", 0.0491, 0.9626, 0.5855], ["Al", 0.8446, 0.8736, 0.2548], ["Al", 0.8809, 0.2808, 0.1575], ["Ca", 0.7761, 0.092, 0.9979], ["Al", 0.3965, 0.4814, 0.9049], ["Ca", 0.4624, 0.1308, 0.4809], ["N", 0.014, 0.191, 0.1715], ["Al", 0.0481, 0.4921, 0.267], ["Al", 0.7272, 0.8649, 0.8396], ["Al", 0.1252, 0.2744, 0.0904], ["Ca", 0.0545, 0.6807, 0.498], ["O", 0.5321, 0.7524, 0.0743], ["Al", 0.7974, 0.6443, 0.6514], ["Ca", 0.5009, 0.4557, 0.3594], ["Al", 0.287, 0.8847, 0.8293], ["N", 0.0743, 0.7603, 0.0742], ["O", 0.7598, 0.7694, 0.9674], ["O", 0.8244, 0.3196, 0.0202], ["Al", 0.9601, 0.1599, 0.6582], ["N", 0.9193, 0.5531, 0.938], ["Al", 0.1998, 0.8748, 0.0785], ["N", 0.7564, 0.237, 0.257], ["Ca", 0.4345, 0.3418, 0.6874], ["O", 0.86, 0.9487, 0.8862], ["Al", 0.5633, 0.4799, 0.0502], ["N", 0.1211, 0.2341, 0.9302], ["O", 0.8122, 0.1943, 0.6798], ["N", 0.2951, 0.279, 0.0954], ["Al", 0.664, 0.1425, 0.7231], ["Al", 0.3813, 0.6976, 0.0719], ["O", 0.2933, 0.3853, 0.8462], ["Al", 0.0653, 0.7794, 0.2317], ["Al", 0.7124, 0.0925, 0.3307], ["N", 0.9005, 0.4406, 0.2121], ["O", 0.9492, 0.0672, 0.5309], ["O", 0.9202, 0.5574, 0.6078], ["O", 0.2288, 0.7831, 0.7316], ["Al", 0.7387, 0.2581, 0.5506], ["O", 0.1204, 0.6391, 0.2865], ["O", 0.3963, 0.0284, 0.1543], ["Al", 0.2067, 0.9999, 0.3732], ["Al", 0.5472, 0.9343, 0.7005], ["O", 0.2296, 0.5554, 0.646], ["O", 0.4808, 0.2388, 0.2998], ["O", 0.5766, 0.4177, 0.1841], ["Ca", 0.0981, 0.4104, 0.8043], ["Al", 0.7773, 0.624, 0.8993], ["Al", 0.5446, 0.0355, 0.1134], ["Ca", 0.3249, 0.8506, 0.5593], ["O", 0.5545, 0.8861, 0.5525], ["O", 0.1528, 0.9127, 0.4898], ["O", 0.2464, 0.0341, 0.8377], ["O", 0.2975, 0.6765, 0.4532], ["Al", 0.2814, 0.2556, 0.9301], ["O", 0.1351, 0.4285, 0.1507], ["O", 0.1635, 0.148, 0.4188], ["Al", 0.7979, 0.4008, 0.3329], ["O", 0.6639, 0.1892, 0.8672], ["Al", 0.0451, 0.6573, 0.9472], ["O", 0.5982, 0.9642, 0.9917], ["O", 0.4777, 0.6647, 0.6114], ["Al", 0.3662, 0.0952, 0.7424], ["O", 0.7021, 0.5156, 0.3586], ["O", 0.6277, 0.294, 0.65], ["O", 0.947, 0.7813, 0.3255], ["Al", 0.966, 0.4188, 0.5372], ["N", 0.6928, 0.5823, 0.7601], ["Al", 0.2958, 0.4394, 0.1435], ["O", 0.3229, 0.742, 0.2056], ["N", 0.1449, 0.9362, 0.2305], ["Al", 0.684, 0.7132, 0.0889], ["N", 0.0494, 0.294, 0.617], ["Al", 0.5376, 0.2399, 0.936], ["O", 0.6131, 0.0078, 0.2465], ["O", 0.3557, 0.9778, 0.406], ["N", 0.0267, 0.0309, 0.7384], ["O", 0.0913, 0.9867, 0.0032], ["N", 0.8434, 0.3385, 0.4703], ["O", 0.6987, 0.983, 0.7275], ["O", 0.0109, 0.7889, 0.8679], ["O", 0.813, 0.7793, 0.7376], ["Al", 0.5459, 0.6562, 0.7569], ["Al", 0.2741, 0.6386, 0.308], ["Al", 0.1821, 0.2223, 0.5555], ["Al", 0.5027, 0.8487, 0.9512], ["O", 0.9695, 0.8353, 0.6095], ["Al", 0.349, 0.572, 0.5556], ["O", 0.7271, 0.7079, 0.5145], ["N", 0.5697, 0.8096, 0.8122], ["Al", 0.8447, 0.477, 0.0581], ["O", 0.7346, 0.7536, 0.2318], ["O", 0.3258, 0.4978, 0.2815], ["Ca", 0.4608, 0.8739, 0.2852], ["Al", 0.6994, 0.6653, 0.3558], ["Al", 0.1063, 0.0813, 0.8736], ["O", 0.407, 0.1834, 0.8706], ["N", 0.3929, 0.5376, 0.0537], ["Al", 0.031, 0.0306, 0.1503], ["O", 0.8137, 0.9821, 0.3583], ["O", 0.4184, 0.4422, 0.5274]]}, "run_times": ["r²SCAN and HSE06 on the channel's crystal in our DFT code (8 atoms): 8 s on 16 vCPUs (Intel Xeon).", "melt, quench and vibrations of the glass with PET-MAD, 6 runs (122 atoms): 1,854 to 3,709 s each on 4 vCPUs (AMD EPYC).", "r²SCAN relaxation of the glass in our DFT code, 6 runs (122 atoms): 168 to 503 s each on 16 vCPUs (AMD EPYC, Intel Xeon).", "levels of the glass in our DFT code, once with HSE06 and twice with dielectric-dependent PBE0, 6 runs (122 atoms): 201 to 718 s each on 16 vCPUs (Intel Xeon).", "melt and quench of the insulator on the channel with PET-MAD, 10 runs (298 atoms): 1,309 to 1,564 s each on 16 vCPUs (AMD EPYC).", "r²SCAN relaxation of the stack in our DFT code, 10 runs (394 atoms): 174 to 1,010 s each on 16 vCPUs (AMD EPYC, Intel Xeon)."]}